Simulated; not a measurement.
{"formula": "ZrCu", "space_group": "Pm-3m", "property": "orbital make-up of the electronic states", "method": {"name": "r²SCAN, with Löwdin's projections of the states", "program": "our DFT code", "known_error": "In our tests on 61 crystals, our DFT code and VASP agreed within 0.05 eV on a centre and 1 point on a share nine times in ten, but another choice of orbitals often changes a share by 10 to 60% of itself, and typically moves a centre by 0.1 eV, or by 0.3 for an early metal's d and 0.7 for a metal's p."}, "notes": ["Our DFT code projects the states on free atoms' orbitals, made orthogonal by Löwdin's method, and our own script averages over energy, so counts and shares are approximate.", "A shell's centre is the mean energy of the middle 80% of its filled states, over all its element's atoms, and its marks are the means around their 10% and 90% points. Its count includes its share of the bonds, so a formally empty shell has one too.", "Energies are from the Fermi level, and states are counted down to −12 eV, or −17 for Zr 4d. A shell may have gaps between its marks, so its centre is a mean and needn't be a level. Weight in a distant band can pull a mark far out, and the centre too.", "Densities of states are of both spins, and are converged to about 5%, except beside narrow peaks and in dips. Those at the Fermi level are averaged over about 0.1 eV, so beside a steep edge they take in its tail.", "The rest of the states lies in shells that aren't named, such as most elements' outer s, or in no orbital, as between the atoms. Most metals' empty p shells aren't projected on, so their neighbours' counts and shares take in part of that weight.", "The remaining notes are on the crystal's structure and ground state.", "A real form can lie above another if it is made at high pressure or temperature. DFT can also misrank two forms, as r²SCAN puts rutile above anatase, and hcp Co above bcc.", "r²SCAN can give a metal moments that are too large, or that the real one lacks, and can choose the wrong order."], "structure": {"cell": {"a": 3.262}, "sites": [["Zr", "1a", 0, 0, 0], ["Cu", "1b", 0.5, 0.5, 0.5]], "relaxed_in": "r²SCAN", "starting_structure": "a calculated one from the Materials Project"}, "values": {"filled_shells": {"Zr 4d": {"electrons_per_atom": 3.2, "centre_eV": -1.99, "lower_mark_eV": -4.4, "upper_mark_eV": -0.3}, "Cu 3d": {"electrons_per_atom": 9.6, "centre_eV": -3.34, "lower_mark_eV": -4.0, "upper_mark_eV": -2.5}}, "states_at_the_fermi_level_per_eV_per_atom": 0.52, "mean_states_per_eV_per_atom_in_ranges_from_the_fermi_level": {"−1.5 to 0 eV": 0.82, "−0.3 to 0 eV": 0.73, "0 to 0.3 eV": 0.51, "0 to 1.5 eV": 0.74}, "shares_at_the_fermi_level_percent": {"Zr 4d": 67, "Cu 3d": 10, "the rest": 23}, "states_at_the_fermi_level_per_eV_per_atom_of_its_element": {"Zr 4d": 0.7, "Cu 3d": 0.1}}, "ground_state": {"method": "r²SCAN", "program": "our DFT code", "energy_above_hull_meV_per_atom": 46, "magnetic_order": "ferromagnetic"}, "notes_on_the_results": {"notes": ["Within 1.5 eV of the Fermi level the density of states, per eV and atom and averaged over about 0.1 eV, is highest (1.35) at +0.55 eV. It stays above half of that from +0.33 to +0.78 eV. Within 1.5 eV of the Fermi level it is lowest (0.48) at +0.10 eV.", "The remaining notes are on the crystal's structure and ground state.", "Another structure of this formula, one from the Materials Project in space group Cm, lies 25 meV per atom below the crystal."]}, "run_times": {"this_property": ["Our DFT code, r²SCAN single point with density of states (2 atoms, 11×11×11 k-mesh, 20×20×20 k-mesh for the density of states, spin-polarised): 9 s on 4 vCPUs (AMD EPYC)."]}}